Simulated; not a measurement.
{"formula": "Rb3K3CaBr8", "space_group": "R-3m", "property": "Bader charges", "method": {"name": "r²SCAN+rVV10, with Bader's analysis of the density", "program": "our DFT code", "known_error": "In our tests on over 100 crystals, our DFT code's and VASP's mean charges of an element differed by 0.01 e in the median, and by about 0.3 e at most, in perchlorates, where our DFT code's match a calculation with all the electrons."}, "notes": ["A Bader charge is not an oxidation state: in a salt it's usually smaller, and in an alloy it also counts how the atoms share the space.", "Our own script averages the atoms' charges, and gives any maximum of the density on a bond between two like atoms of a non-metal or metalloid to those atoms.", "The remaining notes are on the crystal's structure and ground state.", "The gap of a halide in r²SCAN+rVV10 is typically 25 to 35% too narrow, by our tests."], "values": {"mean_charges_e": {"Rb": 0.84, "K": 0.84, "Ca": 1.57, "Br": -0.83}, "mean_basin_volumes_Å3": {"Rb": 29.0, "K": 22.2, "Ca": 13.9, "Br": 45.5}}, "structure": {"cell": {"a": 9.289, "c": 23.512}, "sites": [["Rb", "9d", 0.5, 0, 0.5], ["K", "9e", 0.5, 0, 0], ["Ca", "3a", 0, 0, 0], ["Br", "6c", 0, 0, 0.2545], ["Br", "18h", 0.149, 0.851, 0.0707]], "relaxed_in": "r²SCAN+rVV10", "starting_structure": "a calculated one from the Alexandria database"}, "ground_state": {"method": "r²SCAN+rVV10", "program": "our DFT code", "energy_above_hull_meV_per_atom": 21, "magnetic_order": "none"}, "notes_on_the_results": {"notes": ["The basins leave out 9% of the cell, where the density is under 0.001 electrons per bohr³."]}, "run_times": {"this_property": ["Our DFT code, r²SCAN+rVV10 single point with Bader charges (15 atoms, 4×4×4 k-mesh): 23 s on 4 vCPUs (Intel Xeon)."]}}